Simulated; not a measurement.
{"formula": "NaLiIn2I4", "space_group": "P2/m", "property": "band gap", "method": {"name": "HSE06, without phonons or spin–orbit coupling, but for the values that name the coupling", "program": "dft", "known_error": "In our tests on 31 oxides and halides of Zn, Cd, Ga, In, Ge, Sn or Sb, HSE06's gap was nearly always narrower than the measured one, by 0.55 eV on average."}, "notes": ["The change that spin–orbit coupling makes to the gap is from HSE06 made self-consistent with it.", "Coordinates of k are in the reciprocal axes of the conventional cell."], "values": {"band_gap_eV": 2.15, "gap_type": "indirect", "valence_top_at": "zone-boundary point k = (0, 0, 0.5)", "conduction_bottom_at": "zone-boundary point k = (0.5, 0.5, −0.5)", "least_direct_gap_eV": 2.81, "least_direct_gap_at": "zone-boundary point k = (0, 0, 0.5)", "band_gap_with_spin_orbit_eV": 2.05, "least_direct_gap_with_spin_orbit_eV": 2.7}, "structure": {"cell": {"a": 7.85, "b": 4.521, "c": 8.351, "beta": 108.12}, "sites": [["Na", "1a", 0, 0, 0], ["Li", "1e", 0.5, 0.5, 0], ["In", "1f", 0, 0.5, 0.5], ["In", "1g", 0.5, 0, 0.5], ["I", "2m", 0.2699, 0, 0.7863], ["I", "2n", 0.2481, 0.5, 0.2179]], "relaxed_in": "r²SCAN+rVV10", "starting_structure": "a calculated one from the Alexandria database"}, "ground_state": {"method": "r²SCAN+rVV10", "program": "dft", "energy_above_hull_meV_per_atom": 54, "band_gap_eV": 1.78, "band_gap_with_spin_orbit_eV": 1.69, "magnetic_order": "none"}, "run_times": {"this_property": ["HSE06 single point with band energies, 2 runs (8 atoms): 14 s (45 k-points, bands at 4 k-points) and 16 s (18 k-points, bands at 2 k-points) on 16 vCPUs (Intel Xeon).", "HSE06+SOC single point with band energies (8 atoms, 18 k-points, bands at 2 k-points): 67 s on 16 vCPUs (Intel Xeon).", "Together these used 26 vCPU-minutes."]}}